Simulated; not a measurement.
{"property": "core-level binding energies and their shifts (XPS)", "surface": "Si(100)-(2×1), with one OH and one H on each dimer, and every OH on the same side of the row", "species": "C2H4 (ethylene), after a reaction on the surface. 2 of its C are each bonded to 1 Si of the surface. It has gone into one of the slab's bonds. Within the slab 1 Si–Si bond opened.", "structure_from": "r²SCAN+rVV10 in our DFT code relaxed it, after a search with a learned potential. That search was for the whole adsorbate and met this product on the way, so other products may lie lower, and the barrier to it wasn't calculated. In that functional it lies at -1.37 eV from the clean slab and the free adsorbate.", "series": ["Core levels of the products of the adsorption of the C2 hydrocarbons on Si(100)-(2×1), with one OH and one H on each dimer, and every OH on the same side of the row, changing the order of the C–C bond", "Core levels of the products of the adsorption of C2H4 on the hydroxylated (100) faces of Si and Ge, changing the share of Ge", "Core levels of the products of the adsorption of C2H4 on Si(100), changing how the surface is ended"], "slab": "The slab was cut from the bulk crystal, with 7 atomic layers and an H-capped back. The lowest 2 layers and their H are held. The best arrangements from annealing with the learned potential PET-MAD-S were at most 0.01 eV lower in DFT. Here its cell has 56 Si, 28 H, 4 O and 2 C in all, on 1.18 nm², which makes 0.85 of the added species per nm². The clean face is metastable, as a rearranged form of a slab of 84 atoms lies about 0.8 eV lower in r²SCAN+rVV10.", "definition": "A binding energy is the energy that takes one electron out of that atom's core shell, with the other electrons relaxed and the nuclei held, as in the main line of an X-ray photoelectron spectrum (XPS). It counts from the clean face's vacuum level, with the substrate's own lines held where they are on the clean face, as spectra are aligned in practice. A measured spectrum counts from the sample's Fermi level, and so lies several eV lower, so it's the distances between the lines here, the substrate's included, that compare with one. A shift is this line less the other, so that a positive one is a higher binding energy. Its initial-state part is the change in the depth of the shell's Kohn–Sham level without a hole, and its final-state part is the rest, which is negative where the hole is better screened. Satellites, multiplets and vibrations are left out.", "method": "Plane-wave PAW DFT in VASP 6.6.1, in r²SCAN, HSE06 and PBEsol, all on that one structure, with a cutoff of 450 eV, real-space projectors, Gaussian smearing of 0.05 eV, a shifted 2×2 mesh, and the Coulomb kernel cut off across the vacuum. The PAW files are Si_GW, H, O and C. Each energy is the difference of two self-consistent total energies, with and without the hole (ΔSCF). The hole is spherical and has no spin, and the rest of the core is frozen. The runs have no spin. The electron leaves the slab. Our own classical correction turns the thin slab, with a hole in every cell, into a thick solid with one hole. It treats the hole as a charge in a layered dielectric (after Komsa and Pasquarello, Phys. Rev. Lett. 110, 095505, 2013), whose permittivity is the slab's own answer to a field in r²SCAN. With a hole the bands' fillings are held, with few or no empty bands, so VASP's warnings of too few bands and of their order are expected. The energy is minimised until a step gains under 3 meV, or for at most 16 steps (twice, if those still gain over 30), in PBEsol from the ground state's orbitals, and then in each other functional from the last one's. That aims at the state which grows out of the ground state, though where the hole pulls an empty level down, electrons can drift into it. HSE06 took one point of that mesh, plus r²SCAN's change from there to the whole mesh. Charges are Bader's, from critic2, and count the hole's own. They're only a rough guide to a shift, since a hole makes its atom's basin swell, and the border between two atoms of one element moves easily. So a species' gain of Bader electrons overstates what the hole draws from the slab, most of all where its atom is bonded to the surface. A bond here is a distance within about 0.4 Å of the sum of two covalent radii.", "scale": "The calculation gives only differences, so each functional is made to match one measured line of each element, which no shift depends on: C 1s at 290.84 eV in CH4 gas (as given by Wang and Chong, 2025); Si 2p3/2 at 107.1 eV in SiH4 gas (our estimate from the 107.3 eV that Ozaki et al., 2016 give for Si 2p, which we take for the doublet's centre).", "known_errors": "Our lab check was on bare and ended faces of Si, Ge, diamond and SiC, small organic molecules on Si and Ge, and bare III–V faces. r²SCAN missed 31 measured shifts between two lines of one element in one sample by 0.12 eV on average, or 25% of their mean size (HSE06 by 0.12 eV and PBEsol by 0.14 eV), and by 0.6 at most, and had the right sign in 24 of the 25 of 0.2 eV or more. It missed 6 distances between lines of unlike elements by 0.17 eV on average, or 0.06% (HSE06 by 0.16 eV and PBEsol by 0.24 eV), and by 0.3 at most. In a change of those from one species or surface to another it missed by 0.23 eV, or 25% of the changes' mean size. That met our own marks. On the molecules by which we chose the PAW files, r²SCAN's shifts differed on average from those of all-electron PySCF, whose whole core relaxes, by 0.05 eV for C (1%; 10 molecules; 0.03 eV in the final-state part alone) and 0.18 eV for Si (7%; 6 molecules; 0.11 eV in the final-state part alone). In tests on a few insulators and semiconductors, a line moved by 0.03 eV on average and 0.16 at most with the holes twice as far apart, at the same coverage (21 holes, in PBEsol); by 0.03 eV on average and 0.10 at most with a thicker slab (9 holes, in PBEsol); by 0.01 eV on average and 0.08 at most with a finer k-mesh (15 holes, in PBEsol); by 0.03 eV on average and 0.13 at most with a cutoff of 600 eV and exact projectors (9 holes, in r²SCAN). No shift of a surface species from a free molecule was checked against measurements, and such a one also has the error of the face's vacuum level. The lines are for this coverage, and include the field of the species in the other cells. In three PBEsol tests outside metals, a quarter of the coverage moved a line by 0.14 to 0.37 eV, or 14 to 27% of the species' change to the vacuum level. A line also depends on its structure: bonds 0.02 Å shorter moved one molecule's Hf 4f by 0.22 eV.", "substrate": {"about": "Its own lines are of a hole on one atom near the clean slab's middle, which is only 6 Å under its outermost atoms, moved by their initial-state shifts to the mean of that element's atoms there.", "binding_energy_eV": {"Si 2p3/2": {"r²SCAN": 103.57, "HSE06": 103.68, "PBEsol": 103.71}}, "standard_deviation_of_those_atoms'_levels_in_r²SCAN_eV": {"Si": 0.15}, "electronic_permittivity_in_the_slab's_middle_in_r²SCAN": 11.1, "change_of_the_vacuum_level_from_the_clean_face's_in_r²SCAN_eV": -0.18}, "lines": [{"line": "C 1s", "atom": "C1", "which_is": "C in C2H4, bonded to 2 H and C, and to Si of the surface", "atoms_like_it_with_itself": 2, "bond_lengths_ang": {"H": [1.1, 1.1], "C": [1.53], "surface Si": [1.9]}, "height_over_the_clean_face's_outermost_heavy_atom_ang": 0.0, "binding_energy_eV": {"r²SCAN": 288.57, "HSE06": 288.63, "PBEsol": 288.62}, "shifts": [{"from": "free C2H4's C bonded to 2 H and C", "eV": {"r²SCAN": -2.26, "HSE06": -2.23, "PBEsol": -2.31}, "initial-state_part_in_r²SCAN_eV": 0.14, "final-state_part_in_r²SCAN_eV": -2.4}], "in_r²SCAN": {"bader_charge_without_and_with_the_hole_e": [-0.62, -1.34], "species'_gain_of_bader_electrons_with_the_hole": 0.37, "range_of_the_like_atoms'_initial-state_shifts_from_this_one_eV": [0.0, 0.09], "correction_for_the_hole's_images_already_included_eV": 2.61}}, {"line": "Si 2p3/2", "atom": "Si2", "which_is": "surface Si bonded to O and 2 Si, and to C of the species", "atoms_like_it_with_itself": 1, "bond_lengths_ang": {"O": [1.67], "Si": [2.35, 2.37], "species C": [1.9]}, "height_over_the_clean_face's_outermost_heavy_atom_ang": -1.4, "binding_energy_eV": {"r²SCAN": 104.67, "HSE06": 104.76, "PBEsol": 104.68}, "shifts": [{"from": "the substrate's own line", "eV": {"r²SCAN": 1.1, "HSE06": 1.07, "PBEsol": 0.97}, "initial-state_part_in_r²SCAN_eV": 0.48, "final-state_part_in_r²SCAN_eV": 0.62}], "in_r²SCAN": {"bader_charge_without_and_with_the_hole_e": [1.54, 0.43], "correction_for_the_hole's_images_already_included_eV": 2.39}}, {"line": "Si 2p3/2", "atom": "Si3", "which_is": "surface Si bonded to H and 2 Si, and to C of the species", "atoms_like_it_with_itself": 1, "bond_lengths_ang": {"H": [1.5], "Si": [2.35, 2.36], "species C": [1.9]}, "height_over_the_clean_face's_outermost_heavy_atom_ang": -1.4, "binding_energy_eV": {"r²SCAN": 103.98, "HSE06": 104.06, "PBEsol": 104.03}, "shifts": [{"from": "the substrate's own line", "eV": {"r²SCAN": 0.41, "HSE06": 0.38, "PBEsol": 0.32}, "initial-state_part_in_r²SCAN_eV": -0.1, "final-state_part_in_r²SCAN_eV": 0.51}], "in_r²SCAN": {"bader_charge_without_and_with_the_hole_e": [1.32, -0.02], "correction_for_the_hole's_images_already_included_eV": 2.39}}], "agreement_of_the_functionals": {"shifts_whose_sign_they_agree_on": 3, "shifts_whose_sign_they_disagree_on": 0, "their_mean_span": "0.10 eV, or 8% of the shifts' mean size"}, "clean_face's_top_atoms'_binding_energies_in_r²SCAN_eV": ["Si bonded to O and 3 Si, 1.5 Å deep: 104.55", "Si bonded to H and 3 Si, 1.5 Å deep: 103.77", "Si bonded to 4 Si, 2.8 Å deep: 103.48"], "structure": {"about": "In Å, with z along the outward normal. The atoms with lines are numbered, and the rest of the species and the slab's nearest atoms follow.", "cell_ang": [[10.872, 0.0, 0.0], [0.0, 10.872, 0.0], [0.0, 0.0, 22.0]], "atoms": ["C1 0.00 0.00 0.00", "Si2 -1.05 0.67 -1.43", "Si3 1.59 -2.09 -1.45", "C 0.59 -1.41 0.02", "H -0.22 -2.14 0.17", "H 1.24 -1.51 0.89", "H 0.80 0.73 0.13", "H -0.65 0.13 0.88", "H 2.57 -3.06 -0.87", "O -2.22 1.64 -0.73", "H -1.92 2.39 -0.21", "Si 0.30 2.01 -2.82", "Si 0.20 -3.38 -2.83", "Si 2.90 -0.63 -2.76", "Si -2.39 -0.75 -2.77", "H -1.24 -4.65 -0.20", "O 1.60 3.38 -0.07", "Si 2.10 2.93 -1.60", "Si -1.60 -4.28 -1.60", "H 4.17 0.85 -0.17", "O -3.68 -2.23 0.03", "Si 3.81 1.20 -1.58", "Si -3.31 -2.56 -1.57", "H 2.16 4.03 0.36"]}, "run_times": ["the ground state of a slab in VASP, in PBEsol and then r²SCAN, with its answer to a field (90 atoms): 396 s on 16 vCPUs (Intel Xeon).", "the ground state of a slab in VASP, in PBEsol and then r²SCAN and then HSE06 (90 atoms): 459 s on 16 vCPUs (Intel Xeon).", "a core hole of a slab in VASP, in PBEsol and then r²SCAN, 3 runs (90 atoms): 267 to 418 s each on 16 vCPUs (AMD EPYC).", "a core hole of a slab in VASP, in PBEsol and then r²SCAN and then HSE06, 3 runs (90 atoms): 288 to 348 s each on 16 vCPUs (AMD EPYC, Intel Xeon)."]}